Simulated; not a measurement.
{"formula": "K2W2O7", "space_group": "P2_1/c", "property": "phonon spectrum", "method": {"name": "harmonic phonons by finite displacements in r²SCAN", "program": "Our DFT code for the forces and phonopy 4.13 for the interpolation, with our own scripts for the force constants and sums", "known_error": "In our tests of r²SCAN, 11 of 136 crystals with a measured structure had an imaginary mode, and in 7 crystals whose lowest mode was at 20i to 73i cm⁻¹, VASP's lay within 9 cm⁻¹ of it."}, "notes": ["The force constants are from frozen waves at 8 distinct wavevectors, on a superlattice that is at least 7 Å across.", "The LO–TO splitting is from Born charges and ε∞ found by perturbation theory in our DFT code with r²SCAN.", "The optical frequencies at Γ are without the shift of the longitudinal modes.", "The zone's boundary is listed only where a wave doubles the cell.", "The dispersion's lines are in the reciprocal axes of the conventional cell, and run from Γ up to the wave that doubles the primitive cell. A point with * is interpolated, which is least sure for the lowest branches, and can make a real mode imaginary. At ζ = 0 the longitudinal modes have their shift for that direction. On a superlattice under 10 Å across, a low mode with * can be off by half or more, as one was in our test of HfVGe.", "A negative frequency is an imaginary one.", "Wavevectors q are in the reciprocal axes of the conventional cell.", "The values leave out spin–orbit coupling.", "The remaining notes are on the crystal's structure and ground state.", "The measured crystal that matches it was made under high pressure, and may be only metastable at normal pressure.", "The gap in r²SCAN is typically 20 to 30% too narrow, by our tests."], "caution": "Some of these results are doubtful; see the notes after them.", "values": {"has_imaginary_modes": true, "most_imaginary_frequency_cm-1": -56, "most_imaginary_at": "q = (1/2, 0, 1/2)", "highest_frequency_cm-1": 995, "optical_frequencies_at_gamma_cm-1": [27, 34, 54, 83, 90, 98, 99, 102, 106, 109, 113, 116, 117, 119, 126, 135, 138, 142, 144, 168, 185, 187, 192, 223, 225, 235, 240, 256, 267, 268, 269, 284, 285, 304, 305, 307, 307, 327, 327, 344, 344, 371, 372, 387, 390, 416, 437, 489, 494, 615, 616, 694, 694, 713, 714, 734, 739, 801, 856, 896, 905, 913, 918], "highest_longitudinal_frequency_at_gamma_cm-1": 927, "frequencies_at_zone_boundary_cm-1": {"q = (1/2, 0, 1/2)": [-56, -56, 70, 70, 79, 79, 92, 92, 108, 108, 114, 114, 122, 122, 125, 125, 132, 132, 137, 137, 150, 150, 159, 159, 188, 188, 203, 203, 210, 210, 239, 239, 245, 245, 292, 292, 300, 300, 335, 335, 367, 367, 400, 400, 414, 414, 443, 443, 450, 450, 478, 478, 649, 649, 696, 696, 721, 721, 842, 842, 845, 845, 965, 965, 995, 995], "q = (1/2, 1/2, 1/2)": [-55, -55, 71, 71, 79, 79, 91, 91, 107, 107, 115, 115, 123, 123, 126, 126, 133, 133, 136, 136, 150, 150, 160, 160, 188, 188, 203, 203, 210, 210, 240, 240, 245, 245, 292, 292, 300, 300, 335, 335, 367, 367, 400, 400, 414, 414, 444, 444, 450, 450, 477, 477, 650, 650, 696, 696, 721, 721, 843, 843, 844, 844, 965, 965, 995, 995], "q = (0, 1/2, 0)": [18, 18, 24, 24, 37, 37, 87, 87, 101, 101, 108, 108, 113, 113, 118, 118, 130, 130, 138, 138, 144, 144, 175, 175, 191, 191, 226, 226, 238, 238, 260, 260, 269, 269, 284, 284, 304, 304, 307, 307, 327, 327, 344, 344, 372, 372, 389, 389, 438, 438, 492, 492, 621, 621, 694, 694, 714, 714, 737, 737, 860, 860, 904, 904, 923, 923], "q = (0, 0, 1/2)": [45, 45, 65, 65, 72, 72, 76, 76, 88, 88, 94, 94, 106, 106, 111, 111, 125, 125, 135, 135, 147, 147, 172, 172, 196, 196, 235, 235, 241, 241, 267, 267, 282, 282, 309, 309, 314, 314, 324, 324, 334, 334, 343, 343, 362, 362, 389, 389, 443, 443, 491, 491, 690, 690, 707, 707, 723, 723, 789, 789, 819, 819, 890, 890, 927, 927], "q = (0, 1/2, 1/2)": [46, 46, 65, 65, 72, 72, 76, 76, 90, 90, 92, 92, 107, 107, 112, 112, 126, 126, 134, 134, 148, 148, 172, 172, 196, 196, 236, 236, 241, 241, 267, 267, 282, 282, 308, 308, 314, 314, 324, 324, 334, 334, 343, 343, 362, 362, 389, 389, 443, 443, 491, 491, 692, 692, 707, 707, 724, 724, 788, 788, 816, 816, 892, 892, 926, 926], "q = (1/2, 0, 0)": [59, 62, 63, 79, 83, 87, 88, 93, 94, 101, 101, 110, 111, 111, 115, 126, 135, 137, 138, 142, 145, 146, 148, 158, 177, 193, 195, 205, 209, 211, 217, 220, 261, 266, 280, 285, 293, 300, 358, 364, 376, 376, 394, 403, 410, 411, 413, 423, 454, 454, 479, 483, 582, 582, 712, 712, 725, 726, 831, 836, 853, 857, 981, 981, 982, 983], "q = (1/2, 1/2, 0)": [60, 60, 72, 72, 83, 83, 88, 88, 101, 101, 108, 108, 111, 111, 119, 119, 136, 136, 142, 142, 146, 146, 153, 153, 182, 182, 203, 203, 210, 210, 219, 219, 263, 263, 282, 282, 297, 297, 361, 361, 376, 376, 399, 399, 409, 409, 420, 420, 454, 454, 481, 481, 582, 582, 712, 712, 725, 725, 834, 834, 855, 855, 981, 981, 982, 982]}, "dispersion_cm-1": {"(ζ, 0, 0)": {"ζ = 0": [0, 0, 0, 27, 34, 54, 83, 90, 98, 99, 102, 106, 109, 113, 116, 118, 119, 127, 135, 138, 142, 144, 169, 185, 187, 192, 223, 227, 235, 240, 256, 268, 269, 270, 285, 302, 305, 307, 307, 327, 327, 340, 344, 371, 372, 387, 390, 402, 416, 438, 489, 494, 615, 616, 694, 694, 713, 734, 739, 801, 855, 896, 905, 913, 915, 919], "ζ = 1/4*": [42, 54, 58, 63, 81, 89, 97, 101, 105, 108, 110, 118, 120, 125, 125, 130, 132, 136, 141, 146, 151, 155, 161, 169, 182, 191, 194, 200, 214, 220, 226, 228, 235, 240, 289, 289, 300, 308, 339, 341, 352, 373, 383, 385, 393, 402, 408, 422, 435, 437, 485, 488, 595, 597, 709, 709, 736, 737, 806, 817, 855, 869, 936, 937, 954, 962], "ζ = 1/2": [59, 62, 63, 79, 83, 87, 88, 93, 94, 101, 101, 110, 111, 111, 115, 126, 135, 137, 138, 142, 145, 146, 148, 158, 177, 193, 195, 205, 209, 211, 217, 220, 261, 266, 280, 285, 293, 300, 358, 364, 376, 376, 394, 403, 410, 411, 413, 423, 454, 454, 479, 483, 582, 582, 712, 712, 725, 726, 831, 836, 853, 857, 981, 981, 982, 983]}, "(0, ζ, 0)": {"ζ = 0": [0, 0, 0, 27, 34, 54, 83, 90, 98, 102, 106, 109, 112, 116, 117, 119, 126, 135, 136, 141, 142, 144, 168, 185, 187, 192, 225, 226, 235, 240, 256, 267, 268, 269, 284, 285, 304, 305, 307, 307, 327, 327, 344, 345, 372, 372, 387, 390, 437, 440, 489, 494, 616, 626, 694, 694, 714, 714, 734, 739, 856, 866, 896, 913, 918, 925], "ζ = 1/4*": [10, 13, 20, 24, 31, 49, 84, 89, 99, 102, 106, 109, 112, 116, 117, 119, 127, 134, 136, 140, 143, 144, 170, 181, 189, 192, 225, 226, 236, 239, 257, 264, 268, 270, 284, 285, 304, 305, 307, 307, 327, 327, 344, 344, 372, 372, 388, 390, 437, 439, 490, 493, 617, 625, 694, 694, 714, 714, 735, 739, 857, 864, 899, 910, 920, 925], "ζ = 1/2": [18, 18, 24, 24, 37, 37, 87, 87, 101, 101, 108, 108, 113, 113, 118, 118, 130, 130, 138, 138, 144, 144, 175, 175, 191, 191, 226, 226, 238, 238, 260, 260, 269, 269, 284, 284, 304, 304, 307, 307, 327, 327, 344, 344, 372, 372, 389, 389, 438, 438, 492, 492, 621, 621, 694, 694, 714, 714, 737, 737, 860, 860, 904, 904, 923, 923]}, "(0, 0, ζ)": {"ζ = 0": [0, 0, 0, 27, 34, 54, 83, 90, 98, 99, 102, 106, 109, 113, 116, 119, 119, 135, 136, 138, 142, 144, 178, 185, 187, 192, 223, 235, 240, 256, 265, 268, 269, 282, 285, 304, 305, 307, 307, 327, 327, 335, 344, 347, 371, 387, 390, 398, 416, 442, 489, 494, 615, 694, 694, 713, 714, 734, 739, 801, 813, 862, 896, 905, 913, 927], "ζ = 1/4*": [32, 40, 43, 49, 58, 63, 82, 83, 90, 94, 101, 104, 105, 110, 112, 114, 117, 129, 129, 139, 147, 149, 165, 167, 197, 201, 232, 237, 247, 256, 265, 266, 285, 286, 297, 301, 310, 316, 318, 322, 330, 340, 343, 344, 364, 374, 386, 396, 428, 444, 490, 492, 671, 694, 703, 710, 710, 728, 742, 806, 812, 848, 892, 896, 922, 928], "ζ = 1/2": [45, 45, 65, 65, 72, 72, 76, 76, 88, 88, 94, 94, 106, 106, 111, 111, 125, 125, 135, 135, 147, 147, 172, 172, 196, 196, 235, 235, 241, 241, 267, 267, 282, 282, 309, 309, 314, 314, 324, 324, 334, 334, 343, 343, 362, 362, 389, 389, 443, 443, 491, 491, 690, 690, 707, 707, 723, 723, 789, 789, 819, 819, 890, 890, 927, 927]}}, "density_of_states": {"bin_width_cm-1": 50, "percent_of_modes": [2, 12, 18, 9, 8, 6, 7, 6, 7, 4, 0, 1, 1, 2, 6, 1, 4, 2, 3, 3], "percent_imaginary": 0.2}, "mean_frequency_cm-1": null, "zero_point_energy_meV_per_atom": null, "vibrational_entropy_J_per_K_mol_atoms": null, "isochoric_heat_capacity_J_per_K_mol_atoms": null}, "structure": {"cell": {"a": 3.899, "b": 13.696, "c": 6.003, "beta": 90.39}, "sites": [["K", "4e", 0.4879, 0.1677, 0.1707], ["W", "4e", 0.0492, 0.5667, 0.7834], ["O", "2a", 0, 0, 0], ["O", "4e", -0.0039, 0.0819, 0.4116], ["O", "4e", -0.0048, 0.1879, 0.8116], ["O", "4e", 0.4898, 0.056, 0.7243]], "relaxed_in": "r²SCAN", "starting_structure": "a measured one from the Crystallography Open Database"}, "ground_state": {"method": "r²SCAN", "program": "our DFT code", "energy_above_hull_meV_per_atom": 0, "magnetic_order": "none"}, "notes_on_the_results": {"notes": ["There are imaginary modes at 2 of the 8 wavevectors that were calculated. The lowest calculated mode is 56i cm⁻¹ at q = (1/2, 0, 1/2). It has 87% of its kinetic energy on O and 10% on K. O moves furthest. So the crystal would distort at 0 K, unless zero-point motion prevents it. Heat can make such a structure stable, which harmonic phonons can't show.", "The sums over the modes don't count as values, since they need every mode to be real. With every imaginary mode, which is 0.2% of all, taken as a real one of the same size, the sums over the zone give a mean frequency of 347 cm⁻¹, a zero-point energy of 64.5 meV per atom, and at 298 K an entropy of 23.6 and a heat capacity of 19.2 J/(K·mol of atoms). The lowest gap in the spectrum runs from 455 to 477 cm⁻¹."]}, "run_times": {"this_property": ["Our DFT code, r²SCAN single point (22 atoms, 64 k-points): 35 s on 4 vCPUs (AMD EPYC).", "Our DFT code, r²SCAN single point, 158 runs: from 10 s (22 atoms, 64 k-points) to 33 s (44 atoms, 32 k-points) on 16 vCPUs (AMD EPYC), summing to 59 min.", "Our DFT code, r²SCAN DFPT permittivity and Born charges with their ground state (22 atoms, 30 k-points, further k-points of its own for the field's response): 32 s on 16 vCPUs (AMD EPYC).", "phonopy, phonon spectrum and thermal properties from given force constants (22 atoms): 6 s on 4 vCPUs (AMD EPYC).", "phonopy, phonon density of states from given force constants (22 atoms): 3 s on 4 vCPUs (AMD EPYC).", "phonopy, phonon dispersion from given force constants (22 atoms): 2 s on 4 vCPUs (AMD EPYC).", "Together these used 16 vCPU-hours."]}}